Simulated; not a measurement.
{"material": "amorphous Si₀.₈Nb₀.₂O₂.₁ on Si", "family": "amorphous insulators on silicon, germanium and other cubic channels", "design": {"channel": "Si", "host": "Si", "guest": "Nb", "share": 0.2, "nitrogen": 0}, "what": "one periodic stack of amorphous Si₀.₈Nb₀.₂O₂.₁ and Si(001), with two interfaces", "formula": "Nb8O100Si120", "method": "A stack is periodic, with two abrupt interfaces on Si(001), and has no native oxide, interlayer, hydrogen or fixed charge. The insulator has just enough extra anions to take the electrons of the faces' cut bonds. The insulator was melted and quenched between the faces by the learned potential PET-MAD, with every mass set to 25 u, under restraints that keep the channel whole, its back bonds free of anions, the anions apart and the film unpolarised. Then r²SCAN relaxed it for up to about eight steps at one k-point, with the channel's inner planes held, and lined up the two sides by the potentials at their atoms. The insulator's edges are medians over 6 cells of the glass alone, which PET-MAD quenched and r²SCAN relaxed. They are from PBE0 with 1/ε∞ of exact exchange, in one snapshot of PET-MAD's zero-point and 300 K vibrations. The channel's edges are HSE06's at r²SCAN's lattice, with the valence edge raised as spin–orbit coupling raises r²SCAN's. The code is our DFT code, but for the channel's lattice and spin–orbit shift and the glass's ε∞, which are VASP's.", "check_against_measurements": {"summary": "This method failed its check, against internal photoemission from one group on 12 channels and photoemission from seven groups on silicon. Between channels, a change in the insulator's conduction edge over the channel's valence edge was 0.68 eV off (root mean square), where 0.5 was allowed and predicting no change gives 0.70. A change of insulator was 0.69 eV off for electrons, against 0.64, and 0.87 for holes, against 0.92. Without silica, both were about twice as far off as predicting no change. Against internal photoemission, the conduction edges of insulators other than silica lay 0.5 eV too low on silicon, on average, and 0.5 eV too high on germanium. Barriers for holes were 0.7 eV too high on average, and Al₂O₃'s and HfO₂'s on silicon 0.9 to 2.3 eV too high. Nine of the alloy channels weren't compared, SiGe among them. The channel's gap, which the barrier for electrons subtracts, is unchecked, as are the density, the permittivity and the bonds.", "properties": {}}, "caveats": ["The potential feels no long-range field, and it sets where the ions near the interface end up, and so the interface's dipole. Melting eight pairs again in r²SCAN moved their mean barriers by up to 0.7 eV, and the standard errors leave that out.", "A stack has a gap if r²SCAN gives it over 0.3 eV at its one k-point. The others are averaged in, and the mean is unsound if they are the majority.", "By our own rule, a cell is partly crystallised if its cations' strongest Bragg peak is over half a perfect crystal's. Glassy ones have 0.15 to 0.4 of it, and some lie between.", "The hybrid's gaps of these glasses can miss those of real films by about 2 eV either way. Silica's is 9.9 eV against a measured 8.9 (Afanas'ev and Stesmans, 2000)."], "against_photoemission": "This very pair wasn't compared. In the check's SiO₂ on Si, the insulator's conduction edge over the channel's valence edge is 0.11 eV below the median of 3 series of measurements (whose values span 0.2 eV), and the barrier for holes is 1.13 eV above the median of 5 series of measurements (whose values span 0.5 eV). This design may miss by another amount.", "this_stack": {"electron_barrier_ev": null, "hole_barrier_ev": null, "r2scan_gap_at_one_k_point_ev": 0.026}, "mean_of_all_stacks": {"electron_barrier_ev": null, "hole_barrier_ev": null, "percent_with_a_gap": 40.0}, "partly_crystallised": false, "strongest_bragg_peak_of_the_cations": 0.293, "mean_atom_of_the_channel_faces": {"bonds_to_insulator_anions": 2.125, "bonds_to_insulator_cations": 0.0, "bonds_along_the_face": 0.0, "share_with_under_four_bonds": 0.0}, "largest_force_left_ev_angstrom": 0.114, "quench_ps": 13.8, "structure_from_learned_potential": {"lattice_angstrom": [[10.88, 0.0, 0.0], [0.0, 10.88, 0.0], [0.0, 0.0, 32.703]], "sites_fractional": [["Si", 0.0733, 0.0453, 0.4255], ["Si", 0.265, 0.2686, 0.4083], ["Si", 0.9707, 0.4805, 0.4143], ["Si", 0.2712, 0.7545, 0.4122], ["Si", 0.465, 0.9747, 0.4199], ["Si", 0.7892, 0.2548, 0.413], ["Si", 0.484, 0.4764, 0.4077], ["Si", 0.6906, 0.6894, 0.4208], ["Si", 0.1226, 0.385, 0.3726], ["Si", 0.377, 0.1197, 0.3735], ["Si", 0.123, 0.8771, 0.3768], ["Si", 0.3751, 0.6192, 0.3693], ["Si", 0.6291, 0.3558, 0.3745], ["Si", 0.9013, 0.1189, 0.3729], ["Si", 0.6214, 0.8685, 0.3814], ["Si", 0.8557, 0.6201, 0.3764], ["Si", 0.0041, 0.2534, 0.331], ["Si", 0.2471, 0.9968, 0.3326], ["Si", 0.9924, 0.7492, 0.3357], ["Si", 0.2466, 0.5012, 0.3301], ["Si", 0.5005, 0.2426, 0.332], ["Si", 0.7527, 0.9969, 0.3366], ["Si", 0.5035, 0.7537, 0.3329], ["Si", 0.7441, 0.4931, 0.3325], ["Si", 0.125, 0.125, 0.2911], ["Si", 0.375, 0.375, 0.2911], ["Si", 0.125, 0.625, 0.2911], ["Si", 0.375, 0.875, 0.2911], ["Si", 0.625, 0.125, 0.2911], ["Si", 0.875, 0.375, 0.2911], ["Si", 0.625, 0.625, 0.2911], ["Si", 0.875, 0.875, 0.2911], ["Si", 0.0, 0.0, 0.2495], ["Si", 0.25, 0.25, 0.2495], ["Si", 0.0, 0.5, 0.2495], ["Si", 0.25, 0.75, 0.2495], ["Si", 0.5, 0.0, 0.2495], ["Si", 0.75, 0.25, 0.2495], ["Si", 0.5, 0.5, 0.2495], ["Si", 0.75, 0.75, 0.2495], ["Si", 0.125, 0.375, 0.2079], ["Si", 0.375, 0.125, 0.2079], ["Si", 0.125, 0.875, 0.2079], ["Si", 0.375, 0.625, 0.2079], ["Si", 0.625, 0.375, 0.2079], ["Si", 0.875, 0.125, 0.2079], ["Si", 0.625, 0.875, 0.2079], ["Si", 0.875, 0.625, 0.2079], ["Si", 0.0, 0.25, 0.1663], ["Si", 0.25, 0.0, 0.1663], ["Si", 0.0, 0.75, 0.1663], ["Si", 0.25, 0.5, 0.1663], ["Si", 0.5, 0.25, 0.1663], ["Si", 0.75, 0.0, 0.1663], ["Si", 0.5, 0.75, 0.1663], ["Si", 0.75, 0.5, 0.1663], ["Si", 0.125, 0.125, 0.1248], ["Si", 0.375, 0.375, 0.1248], ["Si", 0.125, 0.625, 0.1248], ["Si", 0.375, 0.875, 0.1248], ["Si", 0.625, 0.125, 0.1248], ["Si", 0.875, 0.375, 0.1248], ["Si", 0.625, 0.625, 0.1248], ["Si", 0.875, 0.875, 0.1248], ["Si", 0.9978, 0.9983, 0.081], ["Si", 0.2514, 0.2516, 0.0831], ["Si", 0.0011, 0.5003, 0.0807], ["Si", 0.2504, 0.7517, 0.082], ["Si", 0.4987, 0.997, 0.0846], ["Si", 0.7562, 0.2499, 0.0812], ["Si", 0.5005, 0.4956, 0.0843], ["Si", 0.7578, 0.7479, 0.0817], ["Si", 0.1345, 0.3782, 0.0394], ["Si", 0.369, 0.1156, 0.0435], ["Si", 0.1208, 0.8713, 0.0381], ["Si", 0.3797, 0.621, 0.0432], ["Si", 0.6249, 0.375, 0.0414], ["Si", 0.8811, 0.1276, 0.0366], ["Si", 0.6271, 0.8774, 0.0438], ["Si", 0.8884, 0.6323, 0.0378], ["Si", 0.0355, 0.235, 0.9971], ["Si", 0.2272, 0.0185, 0.9986], ["Si", 0.0297, 0.729, 0.9899], ["Si", 0.2402, 0.5255, 0.9976], ["Si", 0.5136, 0.2206, 0.0057], ["Si", 0.7231, 0.0209, 0.0011], ["Si", 0.5287, 0.7251, 0.0055], ["Si", 0.672, 0.4988, 0.9842], ["O", 0.3028, 0.6206, 0.8457], ["Si", 0.9925, 0.5702, 0.6123], ["O", 0.4644, 0.1138, 0.7108], ["O", 0.4302, 0.3439, 0.674], ["O", 0.1822, 0.5019, 0.5119], ["O", 0.8808, 0.1523, 0.5219], ["Nb", 0.0758, 0.7314, 0.6813], ["Si", 0.5559, 0.429, 0.6809], ["O", 0.468, 0.7701, 0.5981], ["O", 0.8803, 0.685, 0.8834], ["O", 0.705, 0.7479, 0.8302], ["O", 0.8834, 0.9217, 0.7268], ["O", 0.0411, 0.4876, 0.5752], ["O", 0.5616, 0.8242, 0.5054], ["O", 0.9728, 0.5017, 0.7859], ["O", 0.8752, 0.4011, 0.8864], ["Si", 0.711, 0.8207, 0.503], ["O", 0.277, 0.1727, 0.8066], ["O", 0.7486, 0.9519, 0.9571], ["Si", 0.4846, 0.5142, 0.761], ["O", 0.1125, 0.6339, 0.636], ["Nb", 0.4139, 0.1323, 0.7732], ["O", 0.554, 0.6304, 0.7801], ["O", 0.5838, 0.5815, 0.4294], ["Si", 0.9842, 0.7856, 0.8952], ["O", 0.5116, 0.9542, 0.929], ["O", 0.2582, 0.8448, 0.8222], ["O", 0.5574, 0.4779, 0.9532], ["O", 0.6614, 0.3455, 0.658], ["O", 0.757, 0.9586, 0.492], ["O", 0.3078, 0.8809, 0.5303], ["O", 0.7951, 0.2184, 0.9303], ["O", 0.4562, 0.9745, 0.793], ["O", 0.6714, 0.7888, 0.9048], ["O", 0.6091, 0.1071, 0.6524], ["Si", 0.0105, 0.1564, 0.5458], ["O", 0.9364, 0.6478, 0.6976], ["Nb", 0.4708, 0.9654, 0.5211], ["O", 0.3105, 0.1653, 0.6462], ["O", 0.2869, 0.9503, 0.9587], ["O", 0.2284, 0.6766, 0.4535], ["Si", 0.7633, 0.9484, 0.7553], ["O", 0.9433, 0.9114, 0.8702], ["Si", 0.8317, 0.4905, 0.7722], ["O", 0.8343, 0.4348, 0.7248], ["O", 0.6194, 0.1251, 0.99], ["O", 0.7025, 0.7642, 0.6267], ["O", 0.3424, 0.8078, 0.8959], ["O", 0.928, 0.4762, 0.6455], ["Si", 0.2542, 0.753, 0.8616], ["O", 0.7686, 0.7749, 0.5455], ["O", 0.344, 0.1234, 0.5544], ["O", 0.3751, 0.8547, 0.4268], ["O", 0.0209, 0.5494, 0.4557], ["O", 0.6773, 0.2865, 0.8664], ["Si", 0.3656, 0.2179, 0.6891], ["O", 0.0789, 0.2931, 0.7738], ["O", 0.4441, 0.3838, 0.8938], ["Si", 0.2876, 0.4943, 0.8211], ["Si", 0.333, 0.8917, 0.7835], ["Si", 0.9144, 0.0146, 0.8356], ["O", 0.6873, 0.5463, 0.873], ["O", 0.6828, 0.0393, 0.8858], ["O", 0.443, 0.759, 0.9658], ["Nb", 0.1324, 0.1308, 0.7708], ["O", 0.9904, 0.1417, 0.5944], ["O", 0.2637, 0.3713, 0.5761], ["Si", 0.6768, 0.7097, 0.7842], ["Si", 0.8673, 0.0796, 0.6137], ["O", 0.5712, 0.4296, 0.7315], ["Si", 0.0869, 0.4383, 0.7633], ["Si", 0.5835, 0.029, 0.6928], ["Si", 0.127, 0.6113, 0.4831], ["O", 0.6807, 0.0498, 0.7304], ["O", 0.3521, 0.1429, 0.8851], ["O", 0.1611, 0.1712, 0.4311], ["Nb", 0.153, 0.8917, 0.5102], ["O", 0.3731, 0.3742, 0.4257], ["Si", 0.8678, 0.3503, 0.9339], ["O", 0.2546, 0.994, 0.7574], ["Si", 0.645, 0.229, 0.6273], ["Si", 0.4353, 0.4025, 0.9426], ["Si", 0.754, 0.1693, 0.8854], ["Si", 0.6544, 0.9312, 0.9192], ["Si", 0.1425, 0.4112, 0.5492], ["O", 0.8502, 0.9389, 0.5972], ["O", 0.0709, 0.4532, 0.7134], ["O", 0.7953, 0.4553, 0.9597], ["O", 0.0521, 0.0948, 0.7202], ["O", 0.0821, 0.0273, 0.5353], ["O", 0.0836, 0.2811, 0.5342], ["O", 0.3102, 0.4723, 0.9565], ["O", 0.7651, 0.1844, 0.6029], ["O", 0.4197, 0.449, 0.8003], ["O", 0.9952, 0.3154, 0.9561], ["O", 0.8831, 0.0742, 0.663], ["O", 0.956, 0.0361, 0.4574], ["O", 0.7619, 0.4195, 0.8086], ["O", 0.7506, 0.1747, 0.4541], ["Nb", 0.5301, 0.7425, 0.6452], ["O", 0.1657, 0.9525, 0.459], ["O", 0.1814, 0.7069, 0.724], ["O", 0.5298, 0.263, 0.5966], ["O", 0.2019, 0.5104, 0.7812], ["O", 0.0381, 0.0455, 0.8083], ["O", 0.7467, 0.7301, 0.4654], ["O", 0.4422, 0.2706, 0.965], ["O", 0.7853, 0.628, 0.7657], ["O", 0.0788, 0.73, 0.5103], ["O", 0.9936, 0.7921, 0.9451], ["O", 0.5509, 0.563, 0.6605], ["O", 0.6733, 0.8319, 0.7569], ["Si", 0.7502, 0.4167, 0.8587], ["O", 0.1145, 0.7423, 0.8768], ["O", 0.8117, 0.9826, 0.8005], ["Si", 0.8331, 0.0809, 0.4813], ["O", 0.1312, 0.1255, 0.9824], ["O", 0.654, 0.6467, 0.9918], ["Si", 0.3933, 0.8693, 0.9375], ["O", 0.4805, 0.0343, 0.4663], ["O", 0.2889, 0.2274, 0.7313], ["O", 0.0479, 0.8981, 0.6707], ["O", 0.5731, 0.0296, 0.5547], ["O", 0.1373, 0.6257, 0.9807], ["O", 0.3618, 0.7353, 0.6733], ["Si", 0.7342, 0.6894, 0.8746], ["Nb", 0.3599, 0.233, 0.5932], ["Nb", 0.3844, 0.2674, 0.8557], ["O", 0.5519, 0.8927, 0.6806], ["O", 0.8774, 0.3696, 0.4286], ["O", 0.3798, 0.5604, 0.7292], ["Si", 0.3329, 0.6968, 0.7189], ["O", 0.9141, 0.6906, 0.6], ["O", 0.8741, 0.1418, 0.8569], ["Si", 0.9371, 0.4935, 0.6947], ["Si", 0.8045, 0.7945, 0.5933], ["Si", 0.9657, 0.0016, 0.6955], ["O", 0.505, 0.219, 0.8093], ["O", 0.3822, 0.7865, 0.754], ["O", 0.2441, 0.3788, 0.8479]]}, "structure_after_r2scan": {"lattice_angstrom": [[10.88, 0.0, 0.0], [0.0, 10.88, 0.0], [0.0, 0.0, 32.703]], "sites_fractional": [["Si", 0.0661, 0.0501, 0.4214], ["Si", 0.2648, 0.2686, 0.4086], ["Si", 0.9714, 0.4812, 0.4148], ["Si", 0.2755, 0.7545, 0.4133], ["Si", 0.4683, 0.9725, 0.417], ["Si", 0.791, 0.2586, 0.4132], ["Si", 0.4849, 0.4762, 0.4086], ["Si", 0.6924, 0.6871, 0.4201], ["Si", 0.1238, 0.3871, 0.3731], ["Si", 0.3765, 0.1195, 0.3732], ["Si", 0.1259, 0.8759, 0.3783], ["Si", 0.3761, 0.6189, 0.37], ["Si", 0.6299, 0.3561, 0.3753], ["Si", 0.9037, 0.1243, 0.3733], ["Si", 0.6248, 0.8665, 0.3806], ["Si", 0.8566, 0.6186, 0.3762], ["Si", 0.0063, 0.2562, 0.3306], ["Si", 0.2465, 0.9961, 0.3327], ["Si", 0.9939, 0.75, 0.3359], ["Si", 0.2476, 0.5021, 0.3302], ["Si", 0.5011, 0.2435, 0.3321], ["Si", 0.7557, 0.9982, 0.3365], ["Si", 0.5035, 0.7529, 0.3327], ["Si", 0.7439, 0.4924, 0.3323], ["Si", 0.125, 0.125, 0.2911], ["Si", 0.375, 0.375, 0.2911], ["Si", 0.125, 0.625, 0.2911], ["Si", 0.375, 0.875, 0.2911], ["Si", 0.625, 0.125, 0.2911], ["Si", 0.875, 0.375, 0.2911], ["Si", 0.625, 0.625, 0.2911], ["Si", 0.875, 0.875, 0.2911], ["Si", 0.0, 0.0, 0.2495], ["Si", 0.25, 0.25, 0.2495], ["Si", 0.0, 0.5, 0.2495], ["Si", 0.25, 0.75, 0.2495], ["Si", 0.5, 0.0, 0.2495], ["Si", 0.75, 0.25, 0.2495], ["Si", 0.5, 0.5, 0.2495], ["Si", 0.75, 0.75, 0.2495], ["Si", 0.125, 0.375, 0.2079], ["Si", 0.375, 0.125, 0.2079], ["Si", 0.125, 0.875, 0.2079], ["Si", 0.375, 0.625, 0.2079], ["Si", 0.625, 0.375, 0.2079], ["Si", 0.875, 0.125, 0.2079], ["Si", 0.625, 0.875, 0.2079], ["Si", 0.875, 0.625, 0.2079], ["Si", 0.0, 0.25, 0.1663], ["Si", 0.25, 0.0, 0.1663], ["Si", 0.0, 0.75, 0.1663], ["Si", 0.25, 0.5, 0.1663], ["Si", 0.5, 0.25, 0.1663], ["Si", 0.75, 0.0, 0.1663], ["Si", 0.5, 0.75, 0.1663], ["Si", 0.75, 0.5, 0.1663], ["Si", 0.125, 0.125, 0.1248], ["Si", 0.375, 0.375, 0.1248], ["Si", 0.125, 0.625, 0.1248], ["Si", 0.375, 0.875, 0.1248], ["Si", 0.625, 0.125, 0.1248], ["Si", 0.875, 0.375, 0.1248], ["Si", 0.625, 0.625, 0.1248], ["Si", 0.875, 0.875, 0.1248], ["Si", 0.9956, 0.0001, 0.0813], ["Si", 0.2489, 0.2533, 0.0839], ["Si", 0.9987, 0.5034, 0.0812], ["Si", 0.2464, 0.7547, 0.0822], ["Si", 0.4971, 0.9981, 0.0854], ["Si", 0.7541, 0.2516, 0.082], ["Si", 0.4964, 0.4998, 0.0849], ["Si", 0.7564, 0.7489, 0.082], ["Si", 0.132, 0.3818, 0.0406], ["Si", 0.3647, 0.1148, 0.0454], ["Si", 0.1156, 0.8735, 0.038], ["Si", 0.3749, 0.6251, 0.0437], ["Si", 0.62, 0.3767, 0.0441], ["Si", 0.8787, 0.1308, 0.0373], ["Si", 0.6259, 0.8801, 0.0447], ["Si", 0.8794, 0.6283, 0.0375], ["Si", 0.033, 0.2389, 0.999], ["Si", 0.223, 0.0215, 0.0004], ["Si", 0.022, 0.7306, 0.991], ["Si", 0.2346, 0.5293, 0.9986], ["Si", 0.5066, 0.2247, 0.0097], ["Si", 0.7177, 0.0282, 0.0027], ["Si", 0.5245, 0.7306, 0.0067], ["Si", 0.6665, 0.5003, 0.988], ["O", 0.2869, 0.6335, 0.8419], ["Si", 0.991, 0.585, 0.6153], ["O", 0.4566, 0.1171, 0.7101], ["O", 0.4182, 0.3469, 0.6735], ["O", 0.1738, 0.5155, 0.5156], ["O", 0.8809, 0.1536, 0.5206], ["Nb", 0.1255, 0.747, 0.6808], ["Si", 0.5473, 0.4245, 0.6812], ["O", 0.4421, 0.7555, 0.6045], ["O", 0.8655, 0.7014, 0.8798], ["O", 0.6594, 0.759, 0.8337], ["O", 0.8856, 0.936, 0.727], ["O", 0.0258, 0.4951, 0.5781], ["O", 0.5679, 0.8138, 0.5045], ["O", 0.997, 0.5132, 0.7911], ["O", 0.8746, 0.4164, 0.8902], ["Si", 0.7173, 0.8176, 0.5014], ["O", 0.2699, 0.1786, 0.8082], ["O", 0.7391, 0.9654, 0.9575], ["Si", 0.4997, 0.5166, 0.7611], ["O", 0.1194, 0.6413, 0.6348], ["Nb", 0.414, 0.1471, 0.775], ["O", 0.6017, 0.6174, 0.7701], ["O", 0.5842, 0.5818, 0.4308], ["Si", 0.9727, 0.7946, 0.8951], ["O", 0.4997, 0.9644, 0.928], ["O", 0.261, 0.8652, 0.8258], ["O", 0.5508, 0.4763, 0.9572], ["O", 0.6517, 0.3419, 0.6583], ["O", 0.7578, 0.9584, 0.4925], ["O", 0.3081, 0.8888, 0.5293], ["O", 0.7907, 0.2262, 0.9303], ["O", 0.4628, 0.9872, 0.7951], ["O", 0.6636, 0.8015, 0.908], ["O", 0.6022, 0.1016, 0.6511], ["Si", 0.0095, 0.1634, 0.5448], ["O", 0.9746, 0.6777, 0.6988], ["Nb", 0.4706, 0.9535, 0.5144], ["O", 0.294, 0.1689, 0.6483], ["O", 0.2795, 0.9532, 0.96], ["O", 0.2337, 0.678, 0.4553], ["Si", 0.7637, 0.9577, 0.7544], ["O", 0.933, 0.9248, 0.8721], ["Si", 0.8547, 0.5296, 0.7806], ["O", 0.8356, 0.4969, 0.7316], ["O", 0.6137, 0.1325, 0.9927], ["O", 0.6883, 0.7675, 0.6236], ["O", 0.332, 0.8034, 0.8987], ["O", 0.9221, 0.5025, 0.6508], ["Si", 0.2447, 0.7632, 0.8617], ["O", 0.7718, 0.7745, 0.545], ["O", 0.3153, 0.144, 0.5586], ["O", 0.3817, 0.8524, 0.4289], ["O", 0.0225, 0.5535, 0.4556], ["O", 0.6795, 0.3025, 0.8661], ["Si", 0.3547, 0.2201, 0.6901], ["O", 0.0687, 0.2931, 0.775], ["O", 0.4397, 0.3748, 0.8979], ["Si", 0.2958, 0.5013, 0.8203], ["Si", 0.3404, 0.9049, 0.7869], ["Si", 0.9083, 0.0236, 0.8358], ["O", 0.6791, 0.5575, 0.877], ["O", 0.6739, 0.0536, 0.8863], ["O", 0.4417, 0.7683, 0.9671], ["Nb", 0.1318, 0.1328, 0.772], ["O", 0.9857, 0.1459, 0.5933], ["O", 0.2492, 0.3879, 0.5814], ["Si", 0.6883, 0.7236, 0.7872], ["Si", 0.8644, 0.0849, 0.6134], ["O", 0.5622, 0.4136, 0.7314], ["Si", 0.093, 0.4359, 0.7641], ["Si", 0.5727, 0.0303, 0.6925], ["Si", 0.1249, 0.6197, 0.4834], ["O", 0.6733, 0.0517, 0.7291], ["O", 0.3192, 0.1453, 0.8895], ["O", 0.1573, 0.1743, 0.4308], ["Nb", 0.152, 0.9022, 0.5078], ["O", 0.3739, 0.3739, 0.427], ["Si", 0.8638, 0.3567, 0.9363], ["O", 0.2599, 0.9996, 0.7585], ["Si", 0.6346, 0.2267, 0.6265], ["Si", 0.4286, 0.4026, 0.946], ["Si", 0.7496, 0.1816, 0.885], ["Si", 0.6444, 0.9457, 0.9199], ["Si", 0.1316, 0.4238, 0.5521], ["O", 0.8392, 0.9446, 0.5978], ["O", 0.0668, 0.4573, 0.7154], ["O", 0.7888, 0.4566, 0.9629], ["O", 0.0574, 0.103, 0.7197], ["O", 0.0877, 0.0398, 0.5342], ["O", 0.0765, 0.2934, 0.5358], ["O", 0.3039, 0.4771, 0.9574], ["O", 0.7593, 0.1873, 0.6038], ["O", 0.4381, 0.4763, 0.8043], ["O", 0.9908, 0.3192, 0.9582], ["O", 0.8887, 0.0763, 0.6621], ["O", 0.9605, 0.0283, 0.4582], ["O", 0.7765, 0.4484, 0.8126], ["O", 0.7538, 0.1724, 0.4532], ["Nb", 0.5285, 0.7404, 0.6472], ["O", 0.1759, 0.9583, 0.4577], ["O", 0.1783, 0.7045, 0.7352], ["O", 0.5199, 0.2636, 0.5969], ["O", 0.223, 0.4886, 0.7775], ["O", 0.0337, 0.0483, 0.8091], ["O", 0.7552, 0.7273, 0.4644], ["O", 0.4283, 0.2738, 0.9704], ["O", 0.8278, 0.6737, 0.7864], ["O", 0.074, 0.7416, 0.5083], ["O", 0.9826, 0.7896, 0.9451], ["O", 0.5439, 0.5643, 0.6638], ["O", 0.6802, 0.8363, 0.7562], ["Si", 0.7517, 0.4339, 0.8617], ["O", 0.1034, 0.7554, 0.8757], ["O", 0.8052, 0.9913, 0.8007], ["Si", 0.8363, 0.0788, 0.4801], ["O", 0.1297, 0.131, 0.9842], ["O", 0.6468, 0.6493, 0.993], ["Si", 0.3859, 0.8742, 0.9382], ["O", 0.49, 0.0355, 0.4628], ["O", 0.2844, 0.235, 0.7331], ["O", 0.0648, 0.9066, 0.673], ["O", 0.5478, 0.0277, 0.5527], ["O", 0.1313, 0.6285, 0.9817], ["O", 0.3225, 0.7462, 0.6802], ["Si", 0.7168, 0.7031, 0.8758], ["Nb", 0.345, 0.2471, 0.5966], ["Nb", 0.3692, 0.264, 0.86], ["O", 0.5374, 0.8912, 0.682], ["O", 0.8797, 0.3706, 0.4309], ["O", 0.3955, 0.5733, 0.7311], ["Si", 0.3262, 0.7019, 0.728], ["O", 0.9113, 0.7049, 0.6034], ["O", 0.8684, 0.152, 0.8563], ["Si", 0.9447, 0.5296, 0.699], ["Si", 0.8005, 0.8001, 0.5925], ["Si", 0.9736, 0.0074, 0.6951], ["O", 0.4954, 0.2289, 0.8151], ["O", 0.39, 0.7889, 0.7613], ["O", 0.2486, 0.392, 0.8491]]}, "definitions": "The barrier for holes is the channel's valence edge less the insulator's, and that for electrons is the insulator's conduction edge less the channel's. By our own rule, the glass's valence edge passes over one filled level for every 20 anions, which in oxides usually puts it 0.2 to 0.7 eV under the highest, and with nitrogen can put it further. Its conduction edge passes over up to as many empty levels that are spread over fewer than ten atoms.", "notes_on_the_results": {"why_null": "Most of this design's stacks have no gap, so charge can cross their interfaces and pin the line-up. The mean barriers are left null, as are those of each stack with no gap."}, "run_times": ["r²SCAN and HSE06 on the channel's crystal in our DFT code (8 atoms): 26 s on 16 vCPUs (Intel Xeon).", "melt, quench and vibrations of the glass with PET-MAD, 6 runs (124 atoms): 2,899 to 3,081 s each on 4 vCPUs (AMD EPYC).", "r²SCAN relaxation of the glass in our DFT code, 6 runs (124 atoms): 140 to 520 s each on 16 vCPUs (AMD EPYC, Intel Xeon).", "levels of the glass in our DFT code, once with HSE06 and twice with dielectric-dependent PBE0, 6 runs (124 atoms): 265 to 949 s each on 16 vCPUs (AMD EPYC, Intel Xeon).", "melt and quench of the insulator on the channel with PET-MAD, 10 runs (228 atoms): 912 to 1,240 s each on 16 vCPUs (AMD EPYC).", "r²SCAN relaxation of the stack in our DFT code, 10 runs (228 atoms): 105 to 507 s each on 16 vCPUs (AMD EPYC, Intel Xeon)."]}